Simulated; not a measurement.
{"formula": "LaCrGa5", "space_group": "P4/mmm", "property": "altermagnetism and spin splitting", "method": {"name": "r²SCAN", "program": "dft", "known_error": "Its classing of a given order agreed with a second analysis for all 137 antiferromagnets in our tests, so it is as sure as the calculated order and structure."}, "notes": ["These values belong to the calculated collinear order, which may well not be the real one, and another order would have others.", "The remaining notes are on the crystal's structure and ground state.", "r²SCAN puts the magnetic metals Cr, Fe and Co too low in energy beside many of their compounds, so one that has been made can seem unstable, most of all where that element is among its competing phases.", "r²SCAN can give a metal moments that are too large, or that the real one lacks, and can choose the wrong order."], "caution": "The crystal's structure or ground state is in some doubt; see the notes after the results.", "structure": {"cell": {"a": 4.455, "c": 7.091}, "sites": [["La", "1a", 0, 0, 0], ["Cr", "1b", 0, 0, 0.5], ["Ga", "1c", 0.5, 0.5, 0], ["Ga", "4i", 0, 0.5, 0.3114]], "relaxed_in": "r²SCAN", "starting_structure": "a guess, made by putting other elements into a known structure and scaling its cell"}, "values": {"is_altermagnet": false, "largest_spin_moment_within_a_sphere_μB": 3.0}, "ground_state": {"method": "r²SCAN", "program": "dft", "energy_above_hull_meV_per_atom": 132, "magnetic_order": "antiferromagnetic", "kind_of_order_is_decided_in_this_method": false}, "notes_on_the_results": {"notes": ["In the calculated order, spins are parallel out to 6.30 Å, and opposed in all of the Cr–Cr pairs at 7.09 Å and in all at 8.37 Å. The real crystal's pattern can be another.", "It isn't an altermagnet, since a translation takes one spin's atoms to the other's, which makes the two spins' bands the same at every k-point. None of the orders that were searched is one.", "The remaining notes are on the crystal's structure and ground state.", "The magnetic order is undecided, since the lowest states are too close to rank with confidence."]}}